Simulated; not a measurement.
{"formula": "LaPd2Au4", "space_group": "I4/mmm", "property": "orbital make-up of the electronic states", "method": {"name": "r²SCAN, with Löwdin's projections of the states", "program": "our DFT code", "known_error": "In our tests on 61 crystals, our DFT code and VASP agreed within 0.05 eV on a centre and 1 point on a share nine times in ten, but another choice of orbitals often changes a share by 10 to 60% of itself, and typically moves a centre by 0.1 eV, or by 0.3 for an early metal's d and 0.7 for a metal's p."}, "notes": ["Our DFT code projects the states on free atoms' orbitals, made orthogonal by Löwdin's method, and our own script averages over energy, so counts and shares are approximate.", "A shell's centre is the mean energy of the middle 80% of its filled states, over all its element's atoms, and its marks are the means around their 10% and 90% points. Its count includes its share of the bonds, so a formally empty shell has one too.", "Energies are from the Fermi level, and states are counted down to −12 eV, or −17 for La 5d. A shell may have gaps between its marks, so its centre is a mean and needn't be a level. Weight in a distant band can pull a mark far out, and the centre too.", "Densities of states are of both spins, and are converged to about 5%, except beside narrow peaks and in dips. Those at the Fermi level are averaged over about 0.1 eV, so beside a steep edge they take in its tail.", "The rest of the states lies in shells that aren't named, such as most elements' outer s, or in no orbital, as between the atoms. Most metals' empty p shells aren't projected on, so their neighbours' counts and shares take in part of that weight.", "The d shell of La is wide enough to take in part of the neighbours' states, so its weight in the filled states and at the Fermi level can be too high.", "The f shell of La is empty in the free atom, so its count is mixed in from other states, and its weight in the filled states and at the Fermi level depends much on the projection.", "These states are calculated without spin–orbit coupling, which would split Au 5d."], "values": {"filled_shells": {"La 5d": {"electrons_per_atom": 2.2, "centre_eV": -3.63, "lower_mark_eV": -6.4, "upper_mark_eV": -0.6}, "La 4f": {"electrons_per_atom": 0.2, "centre_eV": -3.25, "lower_mark_eV": -5.8, "upper_mark_eV": -0.5}, "Pd 4d": {"electrons_per_atom": 9.4, "centre_eV": -2.45, "lower_mark_eV": -4.9, "upper_mark_eV": -1.1}, "Au 5d": {"electrons_per_atom": 9.7, "centre_eV": -4.73, "lower_mark_eV": -6.1, "upper_mark_eV": -2.7}}, "states_at_the_fermi_level_per_eV_per_atom": 0.36, "mean_states_per_eV_per_atom_in_ranges_from_the_fermi_level": {"−1.5 to 0 eV": 0.66, "−0.3 to 0 eV": 0.26, "0 to 0.3 eV": 0.53, "0 to 1.5 eV": 0.5}, "shares_at_the_fermi_level_percent": {"La 5d": 31, "Pd 4d": 20, "Au 5d": 10, "La 4f": 3, "the rest": 36}, "states_at_the_fermi_level_per_eV_per_atom_of_its_element": {"La 5d": 0.77, "La 4f": 0.074, "Pd 4d": 0.25, "Au 5d": 0.065}}, "structure": {"cell": {"a": 7.025, "c": 5.438}, "sites": [["La", "2a", 0, 0, 0], ["Pd", "4d", 0, 0.5, 0.25], ["Au", "8h", 0.3028, 0.3028, 0]], "relaxed_in": "r²SCAN", "starting_structure": "a calculated one from the Alexandria database"}, "ground_state": {"method": "r²SCAN", "program": "our DFT code", "energy_above_hull_meV_per_atom": 33, "magnetic_order": "none"}, "notes_on_the_results": {"notes": ["Within 1.5 eV of the Fermi level the density of states, per eV and atom and averaged over about 0.1 eV, is highest (1.25) at −1.20 eV. Within 1.5 eV of the Fermi level it is lowest (0.16) at −0.35 eV."]}, "run_times": {"this_property": ["Our DFT code, r²SCAN single point with density of states (7 atoms, 8×8×8 k-mesh, 15×15×15 k-mesh for the density of states): 13 s on 16 vCPUs (AMD EPYC)."]}}